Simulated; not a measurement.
{"fragment": "SiH2I2", "formula": "SiH2I2", "covered_by": "Ru*, 16 in the cell, or 16.5 a nm²", "face": "CsCl-type RuSi(110)", "about": "Part of a network of reactions for the thermal atomic layer deposition of RuSi on itself. The slab was cut from the crystal at rev-vdW-DF2's lattice (a = 2.931 Å), and is 6.3 Å thick, with its lowest 50% of atoms held and Ru and Si outermost. In rev-vdW-DF2 it had the lowest surface energy of 8 endings of 5 low-index faces that aren't polar, each in its smallest cell, at chemical potentials midway between those of the film's equilibria with its two neighbouring solids. In rev-vdW-DF2's tests of this slab with Cl, CO and an adatom, a finer k-mesh than the energies' moved an energy of adsorption by up to 0.03 eV (1.5%), a wider cell (where the site was the same) by 0.02 eV (1.1%), and more held layers by 0.04 eV (2.2%), where the percentages are of those energies' mean size. The film is taken to be this form of the crystal, though it may grow in another, or be amorphous.", "method": "Plane-wave PAW DFT in our DFT code. rev-vdW-DF2 made the structures and vibrations, from starts that learned potentials proposed, and r²SCAN+rVV10, optB88-vdW and RPBE are single points on those structures. optB88-vdW is close kin to rev-vdW-DF2, so their agreement shows little. RPBE has no dispersion, so it binds large fragments too weakly, to the slab and to each other. A star marks what is adsorbed. Energies are electronic, with no zero-point energy unless they say so. PET-MAD ran with D3 dispersion. The slab is Ru32Si32, with its lowest 32 atoms held, in a cell of 0.97 nm² by 27.5 Å, with a dipole correction. Its k-mesh is 2×2 shifted for structures and 3×3 for energies, which are extrapolated from a Gaussian smearing of 0.2 eV. Each energy had a search for lower electronic states. rev-vdW-DF2's also tested for a magnet, and the other methods have spin only where it found one. But r²SCAN+rVV10, which favours magnets, was tried with spin on this layer in any case. In a bond or a structure the slab's atoms are marked (s) and the layer's (l), and z is from the slab's highest atom under the layer alone. Atoms count as bonded within 1.22 times the sum of their covalent radii plus 0.1 Å, and hollows of different stacking aren't told apart. Wavenumbers are with the slab held still, so by the reduced mass the stretch of a bond to one of its atoms is too low, by up to about half where that atom is much the lighter. The layer is held still too, so the stretch of a heavy atom's bond to one of its light atoms can be several times too low. The layer serves as the surface. Its atoms stay near their places in the lowest arrangement found in which all touch the slab, and none of the slab's moves by over about 1.8 Å. Each energy is taken against that layer alone. Whatever the equation names is added to the whole layer. Whether such a layer would form, or last at a process's temperature, isn't tested here.", "the_layer_alone_in_rev-vdW-DF2": {"copies_by_their_bonds": {"Ru to 2 Ru and 2 Si": 8, "Ru to 2 Ru": 8}, "contacts_of_bonding_length_between_copies": {"Ru–Ru": 44}}, "known_errors": ["Against 9 binding energies of H, O and small molecules on Ru, Rh and Ir, derived from measurements, the mean absolute error was 0.33 eV (29% of the mean size) in rev-vdW-DF2, 0.49 (43%) in r²SCAN+rVV10, 0.33 (29%) in optB88-vdW and 0.29 (25%) in RPBE. In rev-vdW-DF2, all of them were too strong. RPBE's error is mostly that of NH₃ and two alkanes, which it binds too weakly or not at all. In rev-vdW-DF2, 7 differences between them of over 0.2 eV (0.61 on average) were 25% off, and 100% had the right sign. So rev-vdW-DF2 missed our pass mark (0.2 eV and 25%, with differences under 50% off and 85% right in sign). Trends between faces are barely tested. No measured case had a halogen, a precursor or a large ligand, or was on Mo or a compound.", "That check is of clean faces. Among spectators only two values were checked, water's binding among O on Ru and CO's barrier to burning among O on Rh (with 0.44 of a layer, against the measured 0.5), and the mean absolute error was 0.18 eV (20% of the mean size) in rev-vdW-DF2, 0.33 (37%) in r²SCAN+rVV10, 0.18 (21%) in optB88-vdW and 0.27 (30%) in RPBE. These are too few for a pass.", "A lower arrangement may exist. A fragment that is no step's reactant has seldom had such a start.", "Of 161 random states and tops on covered faces, a search twice as long from another seed found one lower by over 0.1 eV for 29 (18%), by 1.12 eV at most, and only a higher one for 25. It found one for 1 of the 2 that had none.", "In 14 random cases with no spin in the narrower cells, VASP's r²SCAN+rVV10 gave the saddles' heights over their two ends within 0.008 eV of this program's on average (1.0% of their mean size), and 0.04 eV at worst."], "search": "The learned potential PET-MAD relaxed 112 starts, and then 64 changes to the lowest. The starts brought the free molecule down onto the layer, so a lower form may lie behind a barrier. Another learned potential relaxed the lowest again, with more starts. DFT relaxed 5 of the proposed structures.", "reaction": "SiH2I2(g) → SiH2I2*", "its_energy_eV": {"covered": {"rev-vdW-DF2": -1.56, "r²SCAN+rVV10": -1.96, "optB88-vdW": -1.56, "RPBE": -0.34, "range": "1.62 eV, 120% of their mean size (0.40 eV without RPBE)", "signs": "agree"}, "clean": {"rev-vdW-DF2": -1.89, "r²SCAN+rVV10": -2.08, "optB88-vdW": -1.72, "RPBE": -0.8}}, "rise_from_the_clean_face_eV": {"rev-vdW-DF2": 0.33, "r²SCAN+rVV10": 0.13, "optB88-vdW": 0.17, "RPBE": 0.46, "range": "0.33 eV, 121% of their mean size (0.20 eV without RPBE)", "signs": "agree"}, "in_rev-vdW-DF2": {"bonded": "I to 1 Ru (×2)", "bonded_on_the_clean_face": "Si to 2 Ru; H to 1 Ru (×2)", "bonds_to_the_slab_Å": {"I1–Ru(l)": [2.67], "I5–Ru(l)": [2.67]}, "own_bonds_Å": {"I1–Si2": 2.51, "Si2–H3": 1.49, "Si2–H4": 1.49, "Si2–I5": 2.51}, "bader_charge_e": 0.21, "bader_charges_e": {"I1": -0.3, "Si2": 2.04, "H3": -0.62, "H4": -0.61, "I5": -0.3}, "work_function_eV": {"the_layer_alone": 5.37, "with_it": 4.07}, "wavenumbers_cm-1": "18 20 21 62 84 96 105 269 310 429 564 654 842 2128 2180", "structure_Å": "I1 0.00 0.00 4.98; Si2 2.14 0.93 5.89; H3 2.09 0.97 7.38; H4 3.27 0.13 5.34; I5 2.31 3.26 4.98; Ru(l) 0.50 0.51 2.40; Ru(l) 2.00 2.63 2.40"}, "notes": ["SiH2I2* is bound differently on the clean face (Si to 2 Ru; H to 1 Ru (×2)), so the two faces' values are of unlike states."], "doubts": ["Some of these results are doubtful; see the notes after them."], "notes_on_the_results": {"doubts": ["SiH2I2* has a moment in r²SCAN+rVV10 that differs from rev-vdW-DF2's by over 2 μB, so that energy may include the slab's own magnetism.", "SiH2I2* had the program's warning on its electronic state: changed order.", "In rev-vdW-DF2 4 of 5 starts of SiH2I2* didn't stay as they were. The lowest of those became SiH* + H* + 2 I*, 4.50 eV below the given state, which may be short-lived.", "On PET-MAD 108 of 112 starts of SiH2I2* broke up, so it may split as it lands. Its state is only the lowest that stayed whole.", "On PET-MAD 80 of 112 starts of SiH2I2* on the clean face broke up, so it may split as it lands. Its state is only the lowest that stayed whole.", "The layer alone has a moment in r²SCAN+rVV10 that differs from rev-vdW-DF2's by over 2 μB, so that energy may include the slab's own magnetism.", "The layer alone had the program's warning on its electronic state: lower energy magnetic state, saddle point, unconfirmed state."]}, "run_times": ["a search for a fragment's layers with the learned potential PET-MAD (84 atoms): 1,444 s on 16 vCPUs (AMD EPYC).", "anneals by molecular dynamics, and relaxations with a learned potential, and not DFT (80 atoms): 125 s on one shared H100.", "relaxations with a learned potential, and not DFT, 2 runs (80 to 85 atoms): 1 to 24 s each on one shared H100.", "rev-vdW-DF2 relaxation of a slab in our DFT code, 9 runs (80 to 85 atoms): 150 to 762 s each on 16 vCPUs (AMD EPYC, Intel Xeon).", "rev-vdW-DF2 single point on a slab in our DFT code, with a search for lower electronic states, 4 runs (80 to 85 atoms): 50 to 539 s each on 16 vCPUs (AMD EPYC, Intel Xeon).", "a search for a fragment's poses with the learned potential PET-MAD (85 atoms): 743 s on 16 vCPUs (Intel Xeon).", "r²SCAN+rVV10 single point on a slab in our DFT code, with a search for lower electronic states, 4 runs (80 to 85 atoms): 173 to 2,840 s each on 16 vCPUs (AMD EPYC, Intel Xeon).", "optB88-vdW single point on a slab in our DFT code, with a search for lower electronic states, 2 runs (80 to 85 atoms): 60 to 75 s each on 16 vCPUs (AMD EPYC, Intel Xeon).", "RPBE single point on a slab in our DFT code, with a search for lower electronic states, 2 runs (80 to 85 atoms): 41 to 45 s each on 16 vCPUs (AMD EPYC).", "rev-vdW-DF2 force constants of an adsorbate by finite differences in our DFT code (85 atoms): 418 s on 16 vCPUs (AMD EPYC)."]}